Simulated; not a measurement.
{"formula": "Bi3In5S12", "space_group": "C2/m", "property": "point defect", "of": {"defect": "F on S's site", "site": ["S", "4i", 0.1931, 0, 0.3483]}, "method": {"name": "r²SCAN supercell at one k-point, searched from several starting structures in PBEsol, corrected for its size, and set against HSE06's band edges", "program": "VASP 6.6.1, with our DFT code for the band edges and the permittivity, and pydefect 0.10.1 for the correction"}, "notes": ["Only the nearest neighbours are listed, so longer bonds may be left out.", "The remaining notes are on the crystal's structure and ground state.", "With spin–orbit coupling a gap in r²SCAN is usually too narrow, so it needn't be nearer the real one than the gap without."], "caution": "Some of these results are doubtful; see the notes after them.", "structure": {"cell": {"a": 33.42, "b": 3.893, "c": 14.465, "beta": 90.37}, "sites": [["Bi", "4i", 0.1344, 0, 0.4855], ["Bi", "4i", 0.3228, 0, 0.7698], ["Bi", "4i", 0.447, 0, 0.2903], ["In", "2a", 0, 0, 0], ["In", "2c", 0, 0, 0.5], ["In", "4i", 0.0699, 0, 0.22], ["In", "4i", 0.2179, 0, 0.9161], ["In", "4i", 0.3264, 0, 0.2799], ["In", "4i", 0.4022, 0, 0.0058], ["S", "4i", 0.0057, 0, 0.3186], ["S", "4i", 0.0621, 0, 0.9013], ["S", "4i", 0.1144, 0, 0.6816], ["S", "4i", 0.1251, 0, 0.1028], ["S", "4i", 0.1931, 0, 0.3483], ["S", "4i", 0.2217, 0, 0.7372], ["S", "4i", 0.2277, 0, 0.0902], ["S", "4i", 0.3185, 0, 0.459], ["S", "4i", 0.3376, 0, 0.1016], ["S", "4i", 0.397, 0, 0.6897], ["S", "4i", 0.4473, 0, 0.473], ["S", "4i", 0.4661, 0, 0.8947]], "relaxed_in": "r²SCAN", "starting_structure": "a calculated one from the Materials Project"}, "values": {"host_band_gap_eV": 2.09, "stable_charges": [1, 0], "transition_levels": [{"charges": "+1/0", "above_valence_band_eV": 2.09, "below_conduction_band_eV": 0.01, "kind": "shallow donor"}], "formation_energy_with_fermi_level_at_valence_band_top_eV": {"+1": -1.2, "0": 0.88}, "formation_energy_with_fermi_level_in_mid_gap_eV": -0.16, "growth_for_these_energies": {"favours_the_defect": "most", "chemical_potentials_from_elements_at_0_K_eV": {"F": -3.48, "S": -0.73}, "in_equilibrium_with": ["the phases into which the crystal would decompose, in its place", "elemental Bi", "solid In₂S₃ from the Materials Project", "solid BiInS₃ (structure by analogy)", "solid BiF₃ from the Materials Project"]}}, "ground_state": {"method": "r²SCAN", "program": "our DFT code", "energy_above_hull_meV_per_atom": 10, "magnetic_order": "none"}, "notes_on_the_results": {"notes": ["Charges from +1 to −1 were calculated, in a supercell of 120 atoms whose images lie 11.7 Å apart. There, at one mean-value k-point, away from Γ, VASP relaxed twelve defect structures with PBEsol, and then, with r²SCAN, the best at each charge that the defect held. A relaxation stops, often at its first step in the second functional, once it is predicted to gain under 4 meV more in the first or 8 meV in the second, and that gain is counted. One that runs out of steps may have up to 50 meV left. The size correction (after Kumagai and Oba) uses a static permittivity of 28 to 63 by axis. Of three sites it is on the one that is lowest at a charge of +1, by 0.38 and 0.41 eV in PBEsol. Its other charges were started only there, and on another site its levels may differ. Of the 24 sites that S has, only three were calculated.", "Aligned by the mean electrostatic potential, HSE06's valence-band top lies 0.33 eV below r²SCAN's, and its conduction-band bottom 0.12 eV above r²SCAN's, whose gap is 1.65 eV with the supercell's settings. These values leave out spin–orbit coupling, which narrows the ground state's gap by 0.12 eV. Unless it is said below, a deep level stays put while those edges move, so its depth changes by that edge's shift.", "The level (+1/0) is shallow: no deeper state of its electron was found by a search that began in PBEsol, and a hydrogen-like model with a calculated band mass of 0.76 free-electron masses binds it by under 0.01 eV.", "At a charge of +1, it has 2 Bi at 2.32 Å, where S had 3 Bi at 2.64 to 2.80 Å (of which 1 Bi is now 3.57 Å away), and lies 0.8 Å off the site.", "These energies put the crystal 10 meV per atom above its competing phases of other formulas, which is within the functional's error, so it is taken as level with them, which narrows the chemical potentials' range or fixes them.", "At a charge of −1 the extra electrons spread widely from each of the search's usual starting structures that settled in PBEsol, whose conduction band lies too low. A DX centre isn't ruled out.", "F₂ is taken as no richer than at 1000 K and 1 bar, and all else is at 0 K. With the Fermi level less than 1.20 eV above the valence-band top its energy is below zero, so it would form until it had pushed the Fermi level back.", "The remaining notes are on the crystal's structure and ground state.", "The crystal's relaxation began in space group P1 with 40 atoms in the primitive cell, and ended within 0.03 Å of the higher symmetry of space group C2/m.", "The ground state's band edges weren't searched for again with spin–orbit coupling, so its gap with that may be too wide.", "Spin–orbit coupling narrows the gap in r²SCAN little, if at all. In our tests on such compounds of Pb, Bi or Po, that gap was typically 20 to 30% narrower than HSE06's, which may itself be too wide."], "on_the_method": {"known_error": "Twenty donors' levels were 0.15 eV from measured ones on average, but the seven deeper than 0.1 eV were 0.4 off and the worst 1.4; formation energies were 0.5 eV off for Schottky and Frenkel pairs, nearly all in halides, and a like calculation of neutral oxygen vacancies was 0.8 eV off."}}, "run_times": {"this_property": ["Our DFT code, r²SCAN single point, 2 runs (40 atoms): 12 s (10 k-points) and 76 s (48 k-points) on 16 vCPUs (Intel Xeon).", "Our DFT code, HSE06 single point with band energies (40 atoms, 6 k-points, bands at 4 k-points): 5.5 min on 32 vCPUs (Intel Xeon).", "Our DFT code, r²SCAN single point with band energies (40 atoms, 20 k-points, bands at 4 k-points): 17 s on 16 vCPUs (AMD EPYC).", "Our DFT code, r²SCAN DFPT Γ-point phonons, permittivity and Born charges with their ground state (40 atoms, 20 k-points, further k-points of its own for the field's response): 21 min on 16 vCPUs (Intel Xeon).", "Our DFT code, r²SCAN DFPT Γ-point phonons with their ground state (40 atoms, 64 k-points): 74 min on 16 vCPUs (Intel Xeon).", "pydefect, finite-size charge corrections, 11 runs: 3 to 4 s each on 4 vCPUs (AMD EPYC), summing to 37 s.", "Its runs, timed or not, include those on the perfect crystal, and any on an element, but not those behind its hull of competing phases."]}}